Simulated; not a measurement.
{"material": "amorphous Al₄₅Si₂₅Ge₁₉La₁₁ oxide", "nominal_atomic_percent": {"Al": 16.54, "Ge": 6.99, "La": 4.04, "O": 63.24, "Si": 9.19}, "how_its_cells_were_made": "The learned potential PET-MAD-S 1.6 cooled 6 melts of about 99 atoms (starting temperature 3600 to 4100 K) at 79 to 90 K/ps, with its pressure corrected to DFT's, to 45% of their starting temperature, and then to 300 K in a few ps. VASP, in r²SCAN+rVV10 without spin, then relaxed each glass's atoms and volume at 0 K. Springs kept the hot anions from pairing. So fast a quench leaves more disorder than a real glass has, and the composition may really crystallise or unmix.", "cell": "Number 4 of 6. One cell's values scatter about the glass's.", "atoms_in_the_cell": {"Al": 18, "Ge": 7, "La": 4, "O": 65, "Si": 9}, "structure": {"method": "A learned potential's quench, last relaxed in r²SCAN+rVV10 by our DFT code.", "cubic_cell_side_angstrom": 10.991, "positions_angstrom": {"Al": [[1.57, 9.51, 2.64], [3.63, 7.49, 4.54], [3.53, 4.25, 0.62], [7.47, 3.48, 4.65], [0.99, 9.55, 5.14], [1.37, 0.27, 0.52], [10.08, 3.26, 3.46], [10.18, 9.81, 7.09], [8.89, 5.61, 0.44], [0.07, 1.43, 8.73], [4.73, 2.88, 4.61], [8.16, 2.92, 1.57], [3.15, 4.98, 3.67], [10.24, 0.39, 4.22], [4.91, 9.72, 2.36], [2.2, 8.25, 7.42], [0.05, 2.77, 0.43], [9.35, 10.87, 10.16]], "Ge": [[2.89, 5.06, 6.53], [7.33, 2.07, 8.7], [3.11, 1.58, 2.07], [2.18, 8.06, 0.68], [0.65, 5.38, 1.99], [10.55, 4.81, 9.07], [7.52, 8.56, 0.83]], "La": [[5.45, 0.89, 10.93], [7.22, 8.65, 5.21], [1.75, 2.05, 5.83], [6.56, 5.26, 9.53]], "O": [[10.25, 4.79, 7.35], [0.2, 4.64, 3.49], [0.72, 6.01, 9.55], [9.03, 3.39, 5.43], [10.85, 3.09, 9.62], [4.09, 6.5, 3.04], [10.48, 2.14, 7.21], [0.03, 1.96, 4.15], [4.83, 4.19, 3.19], [8.24, 3.36, 7.97], [0.64, 8.7, 6.72], [8.42, 6.79, 4.57], [4.35, 0.51, 8.45], [3.41, 1.97, 3.72], [9.4, 6.17, 2.03], [1.02, 9.42, 0.75], [10.83, 10.86, 5.82], [3.02, 4.72, 10.0], [2.86, 7.31, 10.3], [4.45, 1.98, 6.21], [6.17, 4.28, 5.46], [9.12, 5.55, 9.69], [5.92, 9.32, 0.88], [3.47, 8.43, 6.2], [0.09, 9.96, 3.57], [1.9, 0.22, 2.25], [2.52, 6.56, 7.88], [1.63, 2.16, 0.92], [9.87, 2.47, 1.72], [8.31, 3.68, 3.15], [7.13, 1.5, 1.78], [6.72, 1.05, 7.42], [5.16, 10.46, 6.17], [4.11, 2.62, 0.92], [2.39, 4.68, 2.03], [10.85, 4.61, 0.63], [1.81, 3.96, 7.26], [6.34, 10.43, 3.35], [10.17, 10.77, 8.58], [2.58, 6.13, 5.08], [8.67, 9.6, 0.06], [7.84, 4.17, 0.43], [2.0, 8.5, 4.07], [8.06, 1.08, 9.93], [6.02, 2.85, 9.52], [2.57, 9.49, 8.54], [2.84, 0.2, 10.5], [6.4, 2.05, 4.25], [6.87, 6.08, 7.42], [1.11, 7.04, 1.67], [4.52, 5.14, 7.22], [3.27, 8.86, 1.78], [2.51, 10.7, 5.44], [1.72, 1.03, 8.24], [3.27, 3.89, 5.1], [4.46, 9.12, 4.07], [7.58, 6.96, 0.11], [7.94, 8.3, 2.54], [5.35, 6.87, 5.32], [10.84, 0.84, 10.66], [4.96, 5.31, 0.82], [8.56, 0.62, 3.92], [6.79, 6.0, 2.66], [8.63, 9.23, 6.69], [4.42, 0.33, 1.85]], "Si": [[5.79, 5.66, 6.31], [2.31, 6.02, 9.42], [9.53, 3.41, 6.95], [5.16, 0.85, 7.05], [8.23, 6.74, 3.01], [3.86, 9.82, 5.43], [2.81, 0.03, 8.9], [7.09, 0.84, 3.3], [5.3, 5.55, 2.4]]}}, "density": {"method": "The volume that VASP's r²SCAN+rVV10 gave after the learned potential's quench.", "known_error": "It was 4% from the measured density (root mean square) in 45 oxide glasses and dense films.", "g_per_cm3": 3.55}, "thermal_conductivity": {"method": "Calculated by the harmonic theory of Allen and Feldman, in r²SCAN+rVV10 without spin, by our plane-wave PAW DFT code. That relaxed the cell's atoms again at its volume, to 0.003 eV/Å, and found its force constants by perturbation theory, at 500 eV and Γ. They were interpolated to 4×4×4 wavevectors, with the long-ranged forces of the Born charges. A mode's diffusivity sums its couplings to the others by the heat flux, and we gave that sum's delta function a Gaussian's standard deviation of 1.3 meV, which is four spacings of the lower half of the modes. The modes have Bose–Einstein statistics, and the structure is frozen at every temperature. Anharmonicity, the long free paths of sound waves, any electrons' heat and a film's interfaces are left out.", "known_error": "It usually reads low, and it failed its check on films. For about 55 bulk oxide glasses at room temperature, it gave a median 0.8 of the measured value, and 0.65 to 1.1 for eight in ten. About a quarter of those were measured as diffusivities, which we multiplied by our own heat capacities. For 19 oxide and nitride films the median was 0.8 too, but that range was 0.5 to 1.6, and it predicted the changes between one laboratory's films no better than assuming none. In–Zn and In–Ga–Zn oxides read 0.45 to 0.75, and no oxide of Hf or Zr could be checked. Other temperatures are nearly unchecked, and the cold values can be much lower still, as Si₃N₄'s was at 100 K.", "at_300_k_w_per_m_k": 0.79, "along_x_y_and_z_at_300_k_w_per_m_k": [0.778, 0.786, 0.806], "by_temperature_w_per_m_k": {"100 K": 0.36, "150 K": 0.521, "200 K": 0.64, "250 K": 0.726, "300 K": 0.79, "400 K": 0.874, "500 K": 0.924, "600 K": 0.955}}, "dielectric_response": {"method": "Perturbation theory in r²SCAN+rVV10 by our DFT code, on a shifted 2×2×2 mesh, with the ions' part from the harmonic modes at Γ. One soft mode can dominate that part in a cell.", "known_error": "These weren't themselves checked against measurements. In 356 oxide cells both constants were a median 2% above those of a method in VASP, whose static constant erred by about 25% against measured oxides. That one was 1.6 to 1.8 times too high for five of nine films with much La or Zr, and only 0.4 to 0.6 of the four highest measured constants, those of Nb₂O₅, SrTa₂O₆, LaLuO₃ and a bismuth borate.", "electronic_dielectric_constant": 2.8, "static_dielectric_constant": 8.33, "mean_born_charges_e": {"Al": 2.78, "Ge": 3.34, "La": 3.93, "O": -1.81, "Si": 3.17}}, "run_times": ["r²SCAN+rVV10 relaxation, perturbation theory with a field and Allen–Feldman sums in our DFT code (103 atoms): 597 s on 16 vCPUs (AMD EPYC)."]}